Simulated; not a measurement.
{"formula": "(NH4)2NaFeF6", "space_group": "Fm-3m", "property": "refractive index and optical absorption", "method": {"name": "r²SCAN+U by independent particles, moved to HSE06's gap, without excitons, local fields, phonons or spin–orbit coupling", "program": "dft", "known_error": "We have no test on magnets, and in our tests on 54 other crystals with direct gaps over 1.2 eV, it missed the refractive index measured below the gap by 3% on average."}, "notes": ["In a magnet one shift for all transitions is crude, and those within an ion's own shell, which colour many such crystals, are missing.", "The onsets share the error of HSE06's gap. In our tests on 44 magnetic insulators of 3d metals, HSE06 missed the measured gap, mostly an edge of absorption, by 0.7 eV on average, and was usually too wide.", "The remaining notes are on the crystal's structure and ground state.", "In our tests on five chlorides and bromides, the gap in r²SCAN with a U was up to 1.5 eV too narrow. We have tested no fluoride, whose gap may be several eV too narrow.", "r²SCAN+U can choose the wrong magnetic order, or give one to a crystal that really has none."], "structure": {"cell": {"a": 8.525}, "sites": [["Na", "4a", 0, 0, 0], ["Fe", "4b", 0.5, 0.5, 0.5], ["N", "8c", 0.25, 0.25, 0.25], ["H", "32f", 0.3191, 0.3191, 0.3191], ["F", "24e", 0.2727, 0, 0]], "relaxed_in": "r²SCAN+U (U = 2.5 eV on Fe)", "starting_structure": "a calculated one from the Materials Project"}, "values": {"refractive_index_at_long_wavelengths": 1.46, "electronic_permittivity": 2.15, "refractive_index_at_589_nm": 1.48, "abbe_number": 60, "onset_of_direct_absorption_at_1_per_μm_eV": 6.4, "onset_above_band_gap_eV": 1.16, "onset_of_direct_absorption_at_10_per_μm_eV": 6.46, "direct_absorption_at_589_nm_per_μm": 0, "efficiency_of_an_ideal_solar_cell_0.5_μm_thick_by_direct_absorption_percent": 0.0}, "ground_state": {"method": "r²SCAN+U", "program": "dft", "energy_above_hull_meV_per_atom": 5, "magnetic_order": "antiferromagnetic"}, "notes_on_the_results": {"notes": ["Every transition is moved up by 1.34 eV, which makes the least direct gap 5.25 eV, as in HSE06. That is also its band gap.", "The transition across r²SCAN+U's least direct gap is forbidden or nearly so: its Kane energy 2|p|²/m is under 0.01 eV. No transition at that point up to 3.0 eV higher has a mean Kane energy of 1 eV.", "Direct absorption that is under 1 per μm, but can still matter in a thick piece, begins at the least direct gap of 5.25 eV.", "The polarisations' onsets lie close together: their spread, from where one reaches 1 per μm to where all do, is 0.02 eV.", "Up to 12 eV, the mean ε₂, smoothed, has peaks of 2.0 at 6.8 eV, 1.5 at 7.7 eV and 3.1 at 9.1 eV."]}, "run_times": {"this_property": ["HSE06 single point with band energies (36 atoms, 3×3×3 k-mesh, bands at 5 k-points, spin-polarised): 27 s on 16 vCPUs (AMD EPYC).", "r²SCAN+U single point with independent-particle optics, 2 runs (36 atoms, 108 k-points, spin-polarised): 24 s (1 k-point for the optics, 63 empty bands) and 3.8 min (91 empty bands) on 16 vCPUs (AMD EPYC).", "Together these used 74 vCPU-minutes."]}}